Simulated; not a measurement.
{"formula": "MgGeN2", "space_group": "I-42d", "property": "lattice thermal conductivity", "of": {"temperature_K": 300}, "method": {"name": "the phonons' Boltzmann equation with three-phonon, four-phonon and isotope scattering, and wave-like tunnelling between branches, on forces from r²SCAN", "program": "The DFT code, phono3py 4.13 and FourPhonon 1.3, with our own scripts for the force constants", "known_error": "In our test of r²SCAN near 300 K on 44 crystals that are bonded in three dimensions, it lay typically 13% above single crystals' measured values and 50% above polycrystals', and one in ten was off by a factor of 2."}, "notes": ["The crystal is taken as perfectly ordered, and any mixing of its elements on one kind of site, as in a solid solution, would usually lower the conductivity, and greatly if their masses differ widely.", "The conductivity is a mean over directions, for the perfect lattice as it is at 0 K, whether or not that survives to this temperature.", "The force constants were fitted to the forces in 140 randomly displaced supercells, with Born charges found by perturbation theory with r²SCAN.", "The strongest bonds set the cubic forces' share, which says little of a loosely held atom.", "The carriers' medians are weighted by the heat that each mode carries, and that of the free path needn't be the product of the other two. These medians follow whichever modes still carry the heat, so more scattering can raise them.", "Branches are counted from the lowest at each wavevector.", "The phonons' mesh has 1,210 wavevectors, and a listed mode's share of the heat is that of all its equivalent wavevectors together. The modes nearest Γ also stand for the longer waves that the mesh misses, so their shares, and those of the lowest frequencies, depend on the mesh.", "Tunnelling between branches is in the conductivity, and is left out of the shares of the heat and of the medians.", "The grains' walls are taken to scatter every phonon. The values by axis within one grain have the bulk crystal's tunnelling.", "Wavevectors q are in the reciprocal axes of the conventional cell.", "The remaining notes are on the crystal's structure and ground state.", "The gap in r²SCAN is typically 20 to 30% too narrow, by our tests."], "values": {"conductivity_W_per_m_K": 67, "conductivity_by_axis_W_per_m_K": {"a": 66, "b": 66, "c": 71}, "isotopically_pure_conductivity_W_per_m_K": 75, "conductivity_in_100_nm_grains_W_per_m_K": 26, "conductivity_by_axis_within_one_100_nm_grain_W_per_m_K": {"a": 25, "b": 25, "c": 29}, "frequency_below_which_heat_is_carried_in_100_nm_grains_cm-1": {"50%": 148, "90%": 305}, "percent_of_heat_by_the_lowest_three_branches_in_100_nm_grains": 65, "lattice_thermal_diffusivity_mm2_per_s": 28, "isochoric_heat_capacity_MJ_per_m3_K": 2.42, "heat_carriers": {"median_free_path_nm": 190, "median_speed_km_per_s": 4.8, "median_lifetime_ps": 36, "percent_of_heat_capacity_that_carries_half_the_heat": 1.3}, "frequency_below_which_heat_is_carried_cm-1": {"50%": 96, "90%": 241}, "percent_of_heat_by_frequency_cm-1": {"0 to 50": 18, "50 to 100": 33, "100 to 150": 24, "150 to 200": 9, "200 to 250": 6, "250 to 300": 4, "over 300": 5}, "percent_of_heat_by_branch": {"1": 32, "2": 29, "3": 23, "4": 3, "5": 2, "6": 2, "7 to 24": 9}, "modes_that_carry_the_most_heat": [{"branch": 1, "at": "q = (1/11, 0, 0)", "equivalent_wavevectors": 4, "frequency_cm-1": 28, "speed_km_per_s": 4.5, "lifetime_ps": 620, "percent_of_heat": 4.6}, {"branch": 2, "at": "q = (1/11, 0, 0)", "equivalent_wavevectors": 4, "frequency_cm-1": 37, "speed_km_per_s": 5.5, "lifetime_ps": 360, "percent_of_heat": 4.1}, {"branch": 3, "at": "q = (1/11, 0, 0)", "equivalent_wavevectors": 4, "frequency_cm-1": 50, "speed_km_per_s": 7.6, "lifetime_ps": 180, "percent_of_heat": 3.7}, {"branch": 3, "at": "q = (1/11, 0, 1/5)", "equivalent_wavevectors": 8, "frequency_cm-1": 85, "speed_km_per_s": 8.2, "lifetime_ps": 77, "percent_of_heat": 3.6}, {"branch": 3, "at": "q = (1/11, 1/11, 0)", "equivalent_wavevectors": 4, "frequency_cm-1": 71, "speed_km_per_s": 7.6, "lifetime_ps": 130, "percent_of_heat": 2.4}, {"branch": 2, "at": "q = (1/11, 0, 1/5)", "equivalent_wavevectors": 8, "frequency_cm-1": 57, "speed_km_per_s": 5.5, "lifetime_ps": 100, "percent_of_heat": 2.2}, {"branch": 1, "at": "q = (2/11, 1/11, 1/5)", "equivalent_wavevectors": 16, "frequency_cm-1": 64, "speed_km_per_s": 5.6, "lifetime_ps": 66, "percent_of_heat": 2.1}, {"branch": 2, "at": "q = (0, 0, 1/5)", "equivalent_wavevectors": 2, "frequency_cm-1": 44, "speed_km_per_s": 5.6, "lifetime_ps": 240, "percent_of_heat": 1.7}], "heat_capacity_weighted_anharmonic_linewidth_percent_of_frequency": 0.37, "cubic_forces_at_classical_thermal_displacements_percent_of_harmonic": 14, "four_phonon_percent_of_heat_carrying_phonons_scattering": 2, "tunnelling_percent_of_conductivity": 1}, "structure": {"cell": {"a": 4.681, "c": 8.559}, "sites": [["Mg", "4a", 0, 0, 0], ["Ge", "4b", 0, 0, 0.5], ["N", "8d", 0.2889, 0.25, 0.125]], "relaxed_in": "r²SCAN", "starting_structure": "a calculated one from the Alexandria database"}, "ground_state": {"method": "r²SCAN", "program": "dft", "energy_above_hull_meV_per_atom": 27, "magnetic_order": "none"}, "notes_on_the_results": {"notes": ["The conductivity would be 2% higher without four-phonon scattering, and unchanged in the relaxation-time approximation.", "Our own correction for the longest sound waves, which phono3py's mesh samples poorly, gives 12% of the conductivity.", "By the fitted force constants, the lowest optical mode at Γ is 259 cm⁻¹, moving the atoms mostly perpendicular to c, with 72% of its kinetic energy on Ge, 18% on Mg and 10% on N; and the lowest mode of the waves that double the cell, at q = (1/2, 0, 1/2), is 131 cm⁻¹, with 75% of its kinetic energy on Ge and 18% on N.", "A separate calculation of its harmonic spectrum, by frozen waves, found no imaginary mode at its own wavevectors.", "The remaining notes are on the crystal's structure and ground state.", "The crystal lies 27 meV per atom above another structure of this formula, one from the Materials Project in space group Pna2_1."]}, "run_times": {"this_property": ["Drawing of randomly displaced supercells: 1 s on 4 vCPUs (AMD EPYC).", "r²SCAN single point, 142 runs: from 5 s (24 atoms, 12 k-points) to 22 s (40 atoms, 12 k-points) on 4 vCPUs (AMD EPYC), summing to 28 min.", "r²SCAN single point, 2 runs (40 atoms, 16 k-points): 9 to 10 s each on 16 vCPUs (AMD EPYC).", "r²SCAN DFPT permittivity and Born charges with their ground state (8 atoms, 5×5×5 k-mesh, further k-points of its own for the field's response): 15 s on 4 vCPUs (AMD EPYC).", "phono3py and FourPhonon, phonon Boltzmann transport with three-phonon scattering and randomly sampled four-phonon processes, after a fit of force constants to given forces (8 atoms, 1,210 three-phonon q-points): 2.8 min on 16 vCPUs (Intel Xeon).", "Together these used 2.7 vCPU-hours."]}}